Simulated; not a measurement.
{"formula": "ThNiAs", "space_group": "I4_1md", "property": "relaxed structure and formation energy", "method": {"name": "r²SCAN", "program": "our DFT code", "known_error": "On compounds other than oxides and halides in our tests, it missed measured formation enthalpies by 0.06 eV per atom and volumes by 1.6% on average. Its competing phases and elements may have used any of our builds. Put on one zero, their energies agreed within 0.13 meV per atom in nine of ten, but about one magnetic run in fifty ended in another state."}, "notes": ["A learned potential took the relaxation's first steps, and DFT finished it. No distortion of lower symmetry was looked for, except any that an order of spins or orbitals brings, so the crystal may be unstable against one.", "The values with spin–orbit coupling rest on a further run, with no atom moved. All the others leave it out. In our tests on ThN and ThTe, the coupling raised the formation energy by 0.01 eV per atom in our DFT code, but by 0.06 and 0.03 in VASP.", "The hull is built from a list of measured and predicted phases of these elements, in the same method. Most of those were relaxed by a learned potential and then loosely by DFT, which in a few left the potential's cell as it was.", "In our tests the cohesive energies of 22 transition metals missed by 0.4 eV per atom on average, and a compound carries its elements' errors in proportion.", "In our tests the cohesive energies of Th to Cm missed by up to 1 eV per atom.", "The states at the Fermi level are averaged over about 0.1 eV.", "The formation energy is relative to fcc Th, ferromagnetic fcc Ni and black As (not its usual form).", "Thorium has no stable isotope, so this crystal is radioactive."], "caution": "Some of these results are doubtful; see the notes after them.", "structure": {"cell": {"a": 4.083, "c": 14.153}, "sites": [["Th", "4a", 0, 0, 0], ["Ni", "4a", 0, 0, 0.4148], ["As", "4a", 0, 0, 0.5823]], "relaxed_in": "r²SCAN", "before_relaxation": {"source": "a calculated one from the Open Quantum Materials Database", "space_group": "I4_1md", "cell": {"a": 4.082, "c": 14.235}, "sites": [["Th", "4a", 0, 0, 0], ["Ni", "4a", 0, 0, 0.4155], ["As", "4a", 0, 0, 0.5826]]}}, "values": {"formation_energy_eV_per_atom": -1.133, "energy_above_hull_meV_per_atom": 0, "cohesive_energy_eV_per_atom": 5.62, "band_gap_eV": 0.0, "states_at_fermi_level_per_eV_per_atom": 0.67, "unenhanced_sommerfeld_coefficient_mJ_per_K2_per_mol_of_atoms": 1.58, "density_g_per_cm3": 10.29, "volume_Å3_per_atom": 19.67, "magnetic_order": "none", "formation_energy_with_spin_orbit_eV_per_atom": -1.138, "band_gap_with_spin_orbit_eV": 0.0, "states_at_fermi_level_with_spin_orbit_per_eV_per_atom": 0.66, "dimensions_of_bonding": 3, "is_polar": true, "nearest_neighbours_Å": {"Ni–As": 2.35, "Th–Ni": 3.1}, "neighbours": {"Th": "6 Ni (2 at 3.10 and 4 at 3.13 Å) and 6 As (4 at 3.11 and 2 at 3.13 Å) [ThAs₆ trigonal prism]", "Ni": "3 As (2 at 2.35 and 1 at 2.37 Å) and 6 Th (2 at 3.10 and 4 at 3.13 Å) [NiAs₃ trigonal plane]", "As": "3 Ni (2 at 2.35 and 1 at 2.37 Å) and 6 Th (4 at 3.11 and 2 at 3.13 Å)"}, "lowest_mixture_of_other_formulas": [{"formula": "Th2NiAs2", "space_group": "P6_3/mmc", "share_of_atoms": 0.556, "formation_energy_eV_per_atom": -1.335, "structure_is_from": "OQMD"}, {"formula": "Th3Ni3As4", "space_group": "I-43d", "share_of_atoms": 0.278, "formation_energy_eV_per_atom": -1.171, "structure_is_from": "Alexandria"}, {"formula": "ThNi5", "space_group": "P6/mmm", "share_of_atoms": 0.167, "formation_energy_eV_per_atom": -0.363, "structure_is_from": "the Materials Project"}], "energy_above_that_mixture_meV_per_atom": -6}, "notes_on_the_results": {"notes": ["Through its 6 As, Th shares faces with 2 Th, edges with 6 Th and 6 Ni, and corners with 12 Th (Th–As–Th 135 to 136°) and 6 Ni. Through its 3 As, Ni shares edges with 6 Th, and corners with 6 Th and 6 Ni (Ni–As–Ni 120°).", "Another structure of this formula, one built by analogy with a form of UNiAs, in space group P6_3/mmc, lies 2 meV per atom below the crystal, which counts as a tie, and has nearly the same volume.", "No lower state came from starting with parallel or opposed spins."]}, "run_times": {"relaxation_and_ground_state": ["The learned potential PET-OMat, first guess at the structure, which DFT may not use (6 atoms): 9 s on 4 vCPUs (AMD EPYC).", "Our DFT code, r²SCAN single point, 7 runs (6 atoms): from 10 s (72 k-points, spin-polarised) to 43 s (288 k-points, spin-polarised, light settings) on 4 vCPUs (Intel Xeon), summing to 2.7 min.", "Our DFT code, r²SCAN single point, 2 runs (spin-polarised, light settings): 26 s (12 atoms, 144 k-points) and 53 s (24 atoms, 72 k-points) on 16 vCPUs (Intel Xeon).", "Our DFT code, r²SCAN relaxation (6 atoms, 400 k-points, 6 steps): 29 s on 4 vCPUs (Intel Xeon).", "Our DFT code, r²SCAN single point with band energies (6 atoms, 400 k-points, bands at 172 k-points): 33 s on 4 vCPUs (Intel Xeon).", "Our DFT code, r²SCAN single point with density of states (6 atoms, 147 k-points, 1,176-point k-mesh for the density of states): 15 s on 4 vCPUs (Intel Xeon).", "Our DFT code, r²SCAN+SOC single point with density of states (6 atoms, 147 k-points, 1,176-point k-mesh for the density of states): 25 s on 16 vCPUs (Intel Xeon).", "Together these used 44 vCPU-minutes."]}}